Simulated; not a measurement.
{"title": "Br₂ breaking its Br–Br bond, on bare rutile SnO₂(110)", "sort": "an etchant's dissociation", "process": "chemical etching, by neutral molecules or atoms in a vacuum, with no ions, light or solvent", "equation": "the surface + Br₂(g) → Br (on 1 O) + Br (on 1 Sn)", "notation": "A star marks an atom that is bound to the rest of the solid, a dot a dangling bond, and (g) one molecule or atom in the gas.", "surface": "bare rutile SnO₂(110).", "molecules": ["Br₂, bromine"], "series": [{"series": "A molecule breaks one of its bonds on a bare surface (the surface: bare rutile SnO₂(110))", "what_changes": "the etchant", "here": "Br₂"}, {"series": "A molecule breaks one of its bonds on a bare surface (the etchant: Br₂)", "what_changes": "the surface and its site", "here": "bare rutile SnO₂(110)"}], "method": {"slab": "The slab was cut from the bulk crystal, with 4 trilayers, of which the lowest 2 are held. Its back is bare and relaxed. For this record DFT relaxed all but the 72 held atoms of the slab's 144 (Sn₄₈O₉₆), in a periodic cell of 11.71 by 11.71 Å at 70° (1.29 nm²) that is 27.5 Å high. The cell's sides and the held atoms' places were set beforehand, with our DFT code, another plane-wave PAW code.", "dft": "Plane-wave PAW DFT in VASP 6.6.1, with a cutoff of 500 eV, the Γ point alone, Gaussian smearing of 0.01 eV and a dipole correction. Each gas is one molecule in a box, at the same cutoff. The PAW datasets are VASP's Br_GW, O_GW_new and Sn_d, whose projectors are applied in real space on slabs. Structures were converged on r²SCAN+rVV10's own forces, to 0.03 eV/Å unless a doubt says otherwise, by our optimiser, in which a learned potential only chooses the next point. Each energy is then a single point from a fresh start, with its total moment held at a whole number. Where a closed shell on a slab had orbitals that polarise easily, or a narrow gap, a start with opposed moments was tried too, and a triplet if that won, if the gap was narrow or, in r²SCAN+rVV10, if one atom had filled and empty levels close together. A molecule with a small gap was tried at other total moments. Other methods began from r²SCAN+rVV10's moments, and on a slab kept an open shell's total. The lowest state is given, and that search can miss a lower one. The values in HSE06-D3(BJ), rev-vdW-DF2 and RPBE are such single points on r²SCAN+rVV10's structures, and not those methods' own minima or saddles. RPBE has no dispersion term, so can put a state that dispersion binds, as it does a large adsorbed molecule, far too high. Short launches in RPBE start each run, seed its spins, and print the charges of r²SCAN+rVV10's orbitals, which they then hold still. Their energies and forces, of which VASP can warn, aren't used. HSE06's exact exchange is on VASP's coarser grid (PRECFOCK = Fast), which by an estimate puts about 1% of such cases off by 0.02 to 0.05 eV, or over 10% of a small value.", "search": "Paths were searched with the potential PET-MAD (PET-MAD-S 1.6, learned from r²SCAN without spin), with D3(BJ) added. From 1 choice of reacting atoms it relaxed 97 poses with the bonds half made, tried to climb from 4 of them to saddles, and drove the bonds from 10 other starts, and found 13 paths, repeats included. 2 of the lowest paths were then tried in DFT. The record gives one that runs downhill from the gas if there is one, and otherwise the lowest, preferring those without side reactions. Each saddle has a negative curvature in DFT, and was followed down on both sides. A lower path, or another reaction altogether, may exist. Any barrier between the gas and the path's start wasn't searched for in DFT. Beside those counts, a second search from 24 new starts, with another learned potential, offered DFT one further path. The path that is given came from it. The lowest product was sought from poses of the whole gas, and then by 206 relaxations in another learned potential, with the fragments set down at random sites or as in like cases' products. DFT relaxed 2 of the forms that those searches gave. The times that are listed leave out those searches' runs on the potentials.", "zero_point_terms": "They are harmonic, from the vibrations of 11 atoms at and around the reacting bonds, with all the others held. DFT's are from central differences of 0.03 Å, which soften the turning of an X–H, so that a free H₂'s or HF's reads up to about 200i cm⁻¹. "}, "known_errors": ["This sort of step hasn't been checked against measurements. Where 17 saddles from the same search were set against experiments, mostly for small molecules on silicon and metals, r²SCAN+rVV10's energy from the gas was off by 0.38 eV on average (70% of their mean size), and too low in 16. These checks, and any counts of repeated searches, are from calculations in our DFT code, another code. The quickest 26 of 28 steps that were searched afresh in both codes had the same sort of outcome, though in one a search found only a part of the path. Their r²SCAN+rVV10 barriers and other energies differed by a mean 0.018 eV (under 2%), and by at most 0.05 eV but for two reaction energies (0.13 and 0.28 eV), whose searches probably found different products. The other 2 weren't compared.", "In a random 44 steps with a whole barrier, a harder search from another seed moved that by a mean 0.04 eV (3%), and lowered no highest saddle by over 0.05 eV, but in two it found only a barrier 0.3 or 0.5 eV (5 or 48%) higher. Of eight with a partial or stray path, it lowered one by 1.05 eV (75% of those barriers' mean). Of 11 with no barrier, it gave a saddle in one. ", "Energies are electronic ones, extrapolated to no smearing, with no zero-point, thermal or entropy terms and no spin–orbit coupling. They hold for this slab and coverage, and the slab's size wasn't varied for this case.", "The usual search tries only some starts, at nearby pairs of sites, so for a dissociation it can miss a much easier route, such as an attack from another side or by a farther atom."], "doubts": ["Binding on this face changes with the number of layers. On the bare slab, split water is bound about 0.1 eV (6%) more weakly than with five or six."], "reacting_bonds": {"mechanism_searched": "One Br–Br bond parts. The halves were drawn towards open atoms of the surface, but are free to end anywhere, or to part further.", "site_and_mechanism": "with Br drawn to Sn and Br to O", "bonds_to_break": ["Br145–Br146"], "pairs_that_the_search_drew_together": ["Sn115–Br145", "O139–Br146"]}, "outcome": "One saddle was found on the path.", "values": [{"quantity": "barrier"}, {"quantity": "saddle's energy from the gas"}, {"quantity": "reverse barrier"}, {"quantity": "adsorption energy", "definition": "The energy of the path's start less that of the reactants apart. It's negative where the gas binds, before it reacts. Only places near the reacting sites were searched.", "eV": {"r²SCAN+rVV10": -1.1, "HSE06-D3(BJ)": -1.04, "rev-vdW-DF2": -1.02, "RPBE": -0.19}, "agreement": "The slab's 3 methods with dispersion agree on the sign, and span 0.08 eV, or 7% of r²SCAN+rVV10's value. RPBE, without dispersion, has the same sign as r²SCAN+rVV10.", "zero_point_term_to_add_eV": {"r²SCAN+rVV10": 0.02}}, {"quantity": "reaction energy", "definition": "The energy of the path's end less that of the reactants apart. It's negative where the step releases energy. The product is the minimum in which this path ends, and may not be the lowest.", "eV": {"r²SCAN+rVV10": -1.25, "HSE06-D3(BJ)": -1.32, "rev-vdW-DF2": -0.97, "RPBE": -0.05}, "agreement": "The slab's 3 methods with dispersion agree on the sign, and span 0.35 eV, or 28% of r²SCAN+rVV10's value. RPBE, without dispersion, has the same sign as r²SCAN+rVV10.", "zero_point_term_to_add_eV": {"r²SCAN+rVV10": 0.02}}], "notes": ["A separate search over sites and conformers found no product of this equation alone that lies more than 0.05 eV below this path's."], "states": {"about": "All of these are r²SCAN+rVV10's, unless a key names another method. An atom's number is its place in the cell, and a bonded neighbour is any atom within about 1.3 times the sum of the covalent radii, which at a saddle can be a mere contact. Energies count from the surface before the step, with any arriving gas far away. An imaginary wavenumber is from DFT's curvature along a direction that the optimiser's model gave, so its size is roughly a lower limit. A slab's gap and edges are those of the whole thin slab at its k-points, surface states and underside included, so they aren't the material's own. Where a molecule has no bound empty level, its LUMO is a state of its box. The dipole is the whole cell's, and is positive where its positive end is on top. Bader's charges are from VASP's smooth valence density, in basins that critic2 found, and in tests lay up to 0.23 e from those of our DFT code (about 6% of Si's, and 10% of H's). ", "in_order": [{"state": "the surface before the step", "is": "a minimum", "bonded_neighbours_Å": {"Sn115": "O103 1.99, O133 2.05, O138 2.05, O127 2.05, O132 2.05", "O139": "Sn126 1.98, Sn121 1.98"}, "bader_charges_e": {"Sn115": 2.49, "O139": -1.19}, "gap_eV": {"r²SCAN+rVV10": 1.41, "HSE06-D3(BJ)": 2.39}, "band_edges_from_the_vacuum_eV": {"r²SCAN+rVV10": {"highest_filled": -7.83, "lowest_empty": -6.43}, "HSE06-D3(BJ)": {"highest_filled": -8.66, "lowest_empty": -6.28}}, "dipole_e_Å": -0.03}, {"state": "the arriving gas", "is": "a molecule of Br₂", "lengths_Å": {"Br145–Br146": 2.29}, "bonded_neighbours_Å": {"Br145": "Br146 2.29", "Br146": "Br145 2.29"}, "bader_charges_e": {"Br145": 0.0, "Br146": 0.0}, "homo_lumo_gap_eV": {"r²SCAN+rVV10": 2.64, "HSE06-D3(BJ)": 3.7}}, {"state": "the path's start", "is": "a minimum", "energy_eV": -1.1, "lengths_Å": {"Br145–Br146": 2.37, "Sn115–Br145": 2.83, "O139–Br146": 3.28}, "bonded_neighbours_Å": {"Sn115": "O103 2.04, O127 2.06, O132 2.06, O138 2.07, O133 2.07, Br145 2.83", "O139": "Sn121 1.98, Sn126 1.98", "Br145": "Br146 2.37, Sn115 2.83", "Br146": "Br145 2.37"}, "bader_charges_e": {"Sn115": 2.47, "O139": -1.19, "Br145": 0.07, "Br146": -0.09, "sum over the atoms from the gas": -0.02}, "gap_eV": {"r²SCAN+rVV10": 1.13, "HSE06-D3(BJ)": 1.97}, "dipole_e_Å": 0.09}, {"state": "the saddle", "is": "a saddle", "lengths_Å": {"Br145–Br146": 3.05, "Sn115–Br145": 2.6, "O139–Br146": 1.88}, "bonded_neighbours_Å": {"Sn115": "O132 2.07, O127 2.07, O133 2.10, O138 2.10, O103 2.13, Br145 2.60", "O139": "Br146 1.88, Sn126 2.14, Sn121 2.14", "Br145": "Sn115 2.60", "Br146": "O139 1.88"}, "bader_charges_e": {"Sn115": 2.42, "O139": -1.0, "Br145": -0.43, "Br146": 0.29, "sum over the atoms from the gas": -0.14}, "gap_eV": {"r²SCAN+rVV10": 0.51, "HSE06-D3(BJ)": 1.06}, "dipole_e_Å": 0.03}, {"state": "the path's end", "is": "a minimum", "energy_eV": -1.25, "lengths_Å": {"Br145–Br146": 4.27, "Sn115–Br145": 2.51, "O139–Br146": 1.83}, "bonded_neighbours_Å": {"Sn115": "O132 2.08, O127 2.08, O133 2.10, O138 2.10, O103 2.13, Br145 2.51", "O139": "Br146 1.83, Sn121 2.14, Sn126 2.14", "Br145": "Sn115 2.51", "Br146": "O139 1.83"}, "bader_charges_e": {"Sn115": 2.41, "O139": -1.01, "Br145": -0.5, "Br146": 0.35, "sum over the atoms from the gas": -0.15}, "gap_eV": {"r²SCAN+rVV10": 1.06, "HSE06-D3(BJ)": 1.81}, "dipole_e_Å": 0.05}]}, "structures": {"about": "Positions in Å of the reacting groups and the atoms that hold them, with the vacuum along +z. The minima and saddles are r²SCAN+rVV10's. The slab is periodic in its plane, so two bonded atoms may be printed a cell apart.", "the path's start": "O103 9.80 2.73 15.38; Sn115 9.74 2.81 17.42; Sn121 13.00 0.94 17.74; Sn126 10.38 -0.89 17.74; O127 10.39 4.76 17.38; O132 7.68 2.87 17.37; O133 11.79 2.68 17.69; O138 9.16 0.84 17.69; O139 11.75 -0.06 18.91; Br145 9.15 3.62 20.07; Br146 10.32 1.86 21.15", "the saddle": "O103 9.79 2.74 15.46; Sn115 9.73 2.82 17.59; Sn121 13.07 0.97 17.61; Sn126 10.33 -0.95 17.61; O127 10.41 4.77 17.43; O132 7.67 2.86 17.43; O133 11.82 2.64 17.63; O138 9.19 0.80 17.63; O139 11.88 -0.24 18.91; Br145 9.41 3.29 20.13; Br146 11.15 0.79 20.30", "the path's end": "O103 9.78 2.75 15.45; Sn115 9.78 2.76 17.58; Sn121 13.09 0.98 17.59; Sn126 10.31 -0.96 17.59; O127 10.42 4.74 17.49; O132 7.70 2.84 17.49; O133 11.87 2.63 17.49; O138 9.18 0.75 17.48; O139 11.69 0.02 18.89; Br145 9.82 2.69 20.09; Br146 12.27 -0.80 20.42"}, "run_times": ["search for the step's paths with the learned potential PET-MAD and D3(BJ) (146 atoms): 3,340 s on 16 vCPUs (AMD EPYC).", "starts for a second search with the learned potential PET-MAD and D3(BJ) (146 atoms): 438 s on 8 vCPUs (AMD EPYC).", "searches for saddles and their ends with a learned potential, and not DFT (146 atoms): 28 s on one shared H100.", "single points on a second search's paths with the learned potential PET-MAD and D3(BJ) (146 atoms): 52 s on 4 vCPUs (Intel Xeon).", "r²SCAN+rVV10 relaxation in VASP, with the learned potential PET-MAD choosing the steps (144 atoms): 1,544 s on 16 vCPUs (AMD EPYC).", "r²SCAN+rVV10 single point in VASP, after a rough start in RPBE, 8 runs (144 to 146 atoms): 316 to 7,475 s each on 32 vCPUs (AMD EPYC, Intel Xeon).", "r²SCAN+rVV10 relaxation of a molecule in VASP, with the learned potential PET-MAD choosing the steps (2 atoms): 223 s on 8 vCPUs (AMD EPYC).", "r²SCAN+rVV10 single point of a molecule in VASP, after a rough start in RPBE (2 atoms): 199 s on 8 vCPUs (AMD EPYC).", "r²SCAN+rVV10 search for saddles and their ends in VASP, with the learned potential PET-MAD choosing the steps (146 atoms): 5,959 s on 32 vCPUs (AMD EPYC).", "r²SCAN+rVV10 relaxation in VASP, with the learned potential PET-MAD choosing the steps, 4 runs (146 atoms): 476 to 1,128 s each on 32 vCPUs (AMD EPYC, Intel Xeon).", "rev-vdW-DF2 single point of a molecule in VASP, after a rough start in RPBE (2 atoms): 129 s on 8 vCPUs (Intel Xeon).", "RPBE single point of a molecule in VASP, after a rough start in RPBE (2 atoms): 41 s on 8 vCPUs (AMD EPYC).", "HSE06-D3(BJ) single point of a molecule in VASP, after a rough start in RPBE (2 atoms): 54 s on 8 vCPUs (Intel Xeon).", "rev-vdW-DF2 single point in VASP, after a rough start in RPBE, 4 runs (144 to 146 atoms): 1,018 to 5,157 s each on 16 vCPUs (AMD EPYC, Intel Xeon).", "RPBE single point in VASP, after a rough start in RPBE, 4 runs (144 to 146 atoms): 1,093 to 6,145 s each on 16 vCPUs (AMD EPYC, Intel Xeon).", "HSE06-D3(BJ) single point in VASP, after a rough start in RPBE, 4 runs (144 to 146 atoms): 1,695 to 13,375 s each on 32 vCPUs (AMD EPYC).", "r²SCAN+rVV10 force constants by finite differences in VASP, 4 runs (144 to 146 atoms): 10,931 to 25,444 s each on 32 vCPUs (AMD EPYC, Intel Xeon).", "r²SCAN+rVV10 force constants by finite differences in VASP (2 atoms): 281 s on 8 vCPUs (AMD EPYC)."]}